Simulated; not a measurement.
{"formula": "TaSe2", "space_group": "P-1", "property": "Bader charges", "method": {"name": "r²SCAN+rVV10, with Bader's analysis of the density", "program": "our DFT code", "known_error": "In our tests on over 100 crystals, our DFT code's and VASP's mean charges of an element differed by 0.01 e in the median, and by about 0.3 e at most, in perchlorates, where our DFT code's match a calculation with all the electrons."}, "notes": ["Sites are numbered by element in the order of the structure's list, and are given only where an element's atoms differ by 0.05 e or more.", "A Bader charge is not an oxidation state: in a salt it's usually smaller, and in an alloy it also counts how the atoms share the space.", "Our own script averages the atoms' charges, and gives any maximum of the density on a bond between two like atoms of a non-metal or metalloid to those atoms.", "Electrons between the atoms, as in an electride, count as an atom's unless the density has a maximum there.", "The values leave out spin–orbit coupling.", "The remaining notes are on the crystal's structure and ground state.", "A crystal with this formula and space group has been made, but this one began from another, predicted structure, and needn't have the same arrangement of atoms."], "caution": "The crystal's structure or ground state is in some doubt; see the notes after the results.", "values": {"mean_charges_e": {"Ta": 1.69, "Se": -0.84}, "charges_of_unlike_sites_e": {"Ta1": 1.52, "Ta2": 1.79, "Ta3": 1.67}, "mean_basin_volumes_Å3": {"Ta": 13.5, "Se": 26.6}}, "structure": {"cell": {"a": 6.047, "b": 7.214, "c": 8.7, "alpha": 109.43, "beta": 109.73, "gamma": 90.72}, "sites": [["Ta", "1a", 0, 0, 0], ["Ta", "2i", 0.1831, 0.3688, 0.3691], ["Ta", "2i", 0.4103, 0.8188, 0.8184], ["Se", "2i", 0.0913, 0.7425, 0.5015], ["Se", "2i", 0.1269, 0.6441, 0.9135], ["Se", "2i", 0.2758, 0.1622, 0.8907], ["Se", "2i", 0.3208, 0.0337, 0.3038], ["Se", "2i", 0.4928, 0.5444, 0.3055]], "relaxed_in": "r²SCAN+rVV10", "starting_structure": "a calculated one from the Alexandria database"}, "ground_state": {"method": "r²SCAN+rVV10", "program": "our DFT code", "energy_above_hull_meV_per_atom": 21, "magnetic_order": "ferromagnetic", "kind_of_order_is_decided_in_this_method": false}, "notes_on_the_results": {"notes": ["The remaining notes are on the crystal's structure and ground state.", "The crystal lies 21 meV per atom above another structure of this formula, a measured one (COD 2310532) in space group P6_3/mmc.", "The magnetic order is undecided, since the lowest states are too close to rank with confidence. DFT often gives a metal weak moments that the real one lacks, so this one's may not be real."]}, "run_times": {"this_property": ["Our DFT code, r²SCAN+rVV10 single point with Bader charges (15 atoms, 288 k-points, spin-polarised): 2.3 min on 16 vCPUs (AMD EPYC)."]}}